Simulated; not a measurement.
{"property": "binding of a point defect to a dislocation", "host": "GaP", "host_structure": "zinc-blende", "dislocation": "90° Shockley partial", "burgers_vector": "1/6⟨112⟩, 2.23 Å long", "line": "⟨110⟩", "glide_plane": "{111}", "core": "P core", "form": "glide set, with the double-period reconstruction", "defect": "Si in place of P", "series": ["Substitutes for P, and its vacancy, at the 90° Shockley partial (P core; double period) in GaP, by defect", "Si in place of P at the dislocations of GaP, by dislocation"], "definition": "The defect's energy in the perfect crystal less that at its best place found at the core, each over the same cell without it, so that a positive value means attraction. The defect is defined by the atoms added and removed, and may take any shape. The main value has the Fermi level at the middle of each method's own gap, and on each side the charge that HSE06 makes stable there, among those found. The cores' own bands keep their filling.", "cell": "A periodic cell of 576 atoms, 15.4 Å long along the line, has two straight dislocations of opposite sign, joined by a ribbon of intrinsic stacking fault. Each lies 19 Å from the nearest other, and the cell was strained to cancel its mean stress, except along the line. The two cores are chemically unlike, and can carry opposite charges, which shifts each one's electrostatic potential. One dislocation takes the defect.", "method": "Plane-wave PAW DFT in our DFT code, at 0 K, with no vibrations or spin–orbit coupling. Every run has a cutoff of 330 eV (the middle of its fade, and below the program's default for many elements) and Gaussian smearing of 0.01 eV. r²SCAN relaxed the structures, at its own lattice. The values in HSE06 and a dielectric-dependent r²SCAN hybrid (10.7% exact exchange, which is 1/ε∞ in r²SCAN) are single points on those. Each supercell's energy follows our DFT code's search for lower electronic states, magnetic ones included. The reference is a perfect supercell of 576 atoms with the same length along the line. Forces are under 0.02 eV/Å, at the k-point (¼, ¼, ¼). Charged cells have Kumagai and Oba's correction, with r²SCAN's static permittivity (a mean of 11.4), and the two cells are aligned by the potential at the atoms farthest from the cores. A charge counts only where our own test finds its carriers bound to the defect, and not spread through the cell or along a core. A carrier that only a hybrid's own relaxation would trap is missed.", "search": "At the core the learned potential PET-MAD made 64 relaxations, from unlike sites and from random leaps. At each charge of the main search another learned potential relaxed 44 starts. DFT relaxed 20 structures: the lowest of those and some sites picked for their strain or bonding, and at other charges its own lowest and some with a bond opened. The perfect crystal was searched likewise, with 3 in DFT.", "known_errors": "This kind of calculation missed its small check against measurements. In Si, r²SCAN binds neutral O 44% and neutral B 90% more strongly than measured, and neutral Au 53% more weakly, though measurements average over sites. A weaker check of sites, mostly against images of nitride alloys, passed with 9 of 10: in eight cases in GaN, AlN and diamond (four from one experiment) r²SCAN puts the solute on the observed side of the core, as its size alone would, and in GaN it picks the dislocation that gathers more Al, but not the one that gathers more Mg. Binding energies in other hosts, and the charge levels, are unchecked. In 15 repeats, a cell with 1.8 times the atoms changed r²SCAN's binding by 0.025 eV (3%) on average, and by up to 0.08 eV (20%) for a charged dopant in GaAs. In 5, a longer line changed it by 0.016 eV (1%) on average. In 29 random cases, two searches from different seeds, one twice as wide and neither with exchanges of atoms, gave main values within 0.05 eV in 25. For a vacancy and an interstitial in SiC they differed by 0.6 and 0.7 eV (19 and 66%). In 6 cases the energy at some charge differed by over 0.1 eV, so the other charges and the levels are less sure. On 67 bindings in 14 semiconductors, r²SCAN in VASP differed by 0.024 eV (2%) on average, and at most by 0.18 eV (43%), for Cu in InP. That leaves out five in which VASP ended in another spin state, and those in which it gave no value. In 58 tests of r²SCAN, PBEsol and RPBE on small cells, these settings gave forces within 0.5% of those at 600 eV with the default cores.", "doubts": ["A charged defect's binding here includes the electrostatic potential of a charged line, which depends on the distance to the other core, and in a real crystal on its screening.", "Some of these results are doubtful; see the notes after them."], "charge": {"at_the_core": -1, "in_the_perfect_crystal": -1}, "binding_energy_eV": {"r²SCAN": 1.22, "HSE06": 1.26, "dielectric-dependent r²SCAN hybrid": 1.26}, "agreement": "All find attraction. They span 0.04 eV, or 3% of their mean size.", "by_charge": {"+1": {"r²SCAN at the core": "leaves holes in a band", "r²SCAN in the perfect crystal": "leaves holes in a band"}, "0": {"r²SCAN at the core": "leaves holes in a band", "r²SCAN in the perfect crystal": "4 Ga at 2.35–2.38 Å, 1.0 μB"}, "−1": {"r²SCAN at the core": "1 P + 3 Ga at 2.31–2.43 Å, 0.0 μB", "r²SCAN in the perfect crystal": "4 Ga at 2.35 Å, 0.0 μB", "binding_eV": {"r²SCAN": 1.22, "HSE06": 1.26}}, "−2": {"r²SCAN at the core": "1 P + 3 Ga at 2.32–2.43 Å, 1.0 μB, but not stable while the clean core is neutral, so the core itself may hold these carriers", "r²SCAN in the perfect crystal": "not calculated"}, "−3": {"r²SCAN at the core": "3 Ga + 1 P at 2.33–2.43 Å, 0.0 μB, but not stable while the clean core is neutral, so the core itself may hold these carriers", "r²SCAN in the perfect crystal": "not calculated"}}, "charge_levels": {"about": "Transitions between the charges that count, in eV above the perfect crystal's valence edge, so with no shallow, hydrogen-like ones. HSE06 has only the charges that r²SCAN makes stable in or near its gap, at the core or in the crystal. The core's are given only within the window in which the clean core stays neutral, as judged by the clean array's bands and by opening a bond to trap two carriers. Here it's narrowed by a deeper trap, which separate runs found by relaxing a guest's charged form without the guest.", "r²SCAN": {"crystal's_gap": 1.85, "in_the_perfect_crystal": {"0/−1": 0.08}, "window": [0.45, 0.92], "at_the_core": "none found", "binding_eV_with_the_Fermi_level_at_the_window's_ends": [1.22, 1.22]}, "HSE06": {"crystal's_gap": 2.23, "in_the_perfect_crystal": {"0/−1": 0.14}, "window": [0.52, 1.25], "at_the_core": "none found", "binding_eV_with_the_Fermi_level_at_the_window's_ends": [1.26, 1.26]}}, "by_place": {"about": "r²SCAN's binding at each unlike place that it relaxed, with the charge −1 there and in the perfect crystal.", "columns": ["x from the core's middle (Å)", "y", "the clean site's volume (% over the crystal's)", "nearest atoms", "binding (eV)"], "rows": [[-0.6, -0.3, -0.3, "1 P + 3 Ga at 2.31–2.43 Å", 1.22], [0.8, -0.3, -1.4, "1 P + 3 Ga at 2.31–2.42 Å", 1.21], [2.9, -0.3, 2.4, "1 P + 3 Ga at 2.31–2.42 Å", 1.0], [0.2, 3.0, 6.7, "4 Ga at 2.37–2.41 Å", 0.6], [-8.8, 9.4, 0.2, "4 Ga at 2.35 Å", 0.03, "between the dislocations"], [-2.1, -3.5, -6.4, "4 Ga at 2.29–2.32 Å", -0.05]]}, "structures_in_r²SCAN": {"about": "Of the main states. Atoms are given in Å from the guest, with z along the line, and at the core y normal to {111}. The crystal's nearest neighbours are 2.36 Å apart. A Löwdin charge depends on its basis, and suits only a comparison of the two places.", "clean_core": {"period_ang": 7.71, "in_7.71_ang_of_line": {"rings_of_3_4_5_or_7_atoms": {"5": 4, "7": 8}, "atoms_without_their_four_usual_neighbours": {"P bonded to 3 Ga and 1 P": 4}}, "shortest_and_longest_bonds_ang": {"Ga–P": [2.29, 2.49], "P–P": [2.25, 2.25]}, "least_and_greatest_bond_angle_deg": [93, 133]}, "at_the_core": {"ang_from_the_core's_middle": 0.6, "side": "level with its middle", "clean_site's_Voronoi_volume_percent_over_the_crystal's": -0.3, "clean_site's_neighbours": {"Ga": 3, "P": 1}, "electron's_potential_energy_at_the_clean_site_over_the_far_atoms'_eV": -1.02, "nearest_atoms": "1 P + 3 Ga at 2.31–2.43 Å", "ang_off_its_site": 0.02, "host_atoms_that_moved_over_0.3_bonds": 0, "Lowdin_charge_e": 0.07, "moment_added_to_the_cell_muB": 0.0, "charge_correction_eV": 0.06, "atoms": ["Si 0.00 0.00 0.00", "P -2.13 0.00 0.89", "Ga 1.39 1.00 1.59", "Ga 0.56 -2.27 -0.57", "Ga 0.01 0.99 -2.22", "P -2.16 0.14 -2.79", "Ga -3.28 0.97 -0.91", "Ga -2.55 -2.30 1.10", "P -1.55 -3.18 -0.80", "P 0.81 3.32 1.28", "P 3.55 0.15 1.06", "P 1.71 -3.12 1.28", "Ga 0.78 -2.28 3.26", "P 1.40 0.01 3.82", "P 1.35 0.02 -3.90", "Ga -0.46 4.07 -0.67", "P 0.61 3.29 -2.62"]}, "in_the_perfect_crystal": {"nearest_atoms": "4 Ga at 2.35 Å", "ang_off_its_site": 0.0, "host_atoms_that_moved_over_0.3_bonds": 0, "Lowdin_charge_e": -0.08, "moment_added_to_the_cell_muB": 0.0, "charge_correction_eV": 0.06, "atoms": ["Si 0.00 0.00 0.00", "Ga -1.11 0.78 -1.91", "Ga -1.11 0.78 1.91", "Ga 0.00 -2.35 0.00", "Ga 2.21 0.78 0.00", "P -0.01 0.01 3.87", "P -0.01 0.01 -3.87", "P -2.23 -3.17 0.00", "P -3.35 0.01 -1.94", "P 1.11 -3.17 1.93", "P -3.35 0.01 1.94", "P -1.12 3.16 -1.94", "P 1.11 -3.17 -1.93", "P -1.12 3.16 1.94", "P 2.25 3.16 0.00", "P 3.36 0.01 -1.93", "P 3.36 0.01 1.93"]}}, "notes_on_the_results": {"doubts": ["In r²SCAN the clean cell would itself take up charge at that Fermi level, so the neutral line isn't the true reference there."]}, "run_times": ["r²SCAN relaxation of the host alone in the dipole's cell, with a search for lower electronic states, in our DFT code (576 atoms): 44 s on one H200.", "a search of a defect's sites and shapes, with the learned potential PET-MAD, 2 runs (576 atoms): 202 to 335 s each on 16 vCPUs (AMD EPYC, Intel Xeon).", "r²SCAN relaxation of the defect in the dipole's cell, with a search for lower electronic states, in our DFT code, 20 runs (576 atoms): 43 to 200 s each on one H100.", "relaxations with a learned potential, and not DFT, 8 runs (576 atoms): 4 to 8 s each on one shared H100.", "r²SCAN relaxation of the host after the guest has left, in the dipole's cell, with a search for lower electronic states, in our DFT code (576 atoms): 59 s on one H100.", "HSE06 single point of the defect in the dipole's cell, with a search for lower electronic states, in our DFT code, 2 runs (576 atoms): 88 to 93 s each on one H100.", "HSE06 single point of the host alone in the dipole's cell, with a search for lower electronic states, in our DFT code (576 atoms): 79 s on one H200.", "r²SCAN relaxation of carriers that the clean core traps, in the dipole's cell, with a search for lower electronic states, in our DFT code, 2 runs (576 atoms): 50 to 233 s each on one H100.", "HSE06 single point of carriers that the clean core traps, in the dipole's cell, with a search for lower electronic states, in our DFT code (576 atoms): 93 s on one H100.", "dielectric-dependent r²SCAN hybrid single point of the defect in the dipole's cell, with a search for lower electronic states, in our DFT code (576 atoms): 119 s on one H100.", "dielectric-dependent r²SCAN hybrid single point of the host alone in the dipole's cell, with a search for lower electronic states, in our DFT code (576 atoms): 105 s on one H200.", "r²SCAN relaxation of the host alone in the perfect supercell, with a search for lower electronic states, in our DFT code (576 atoms): 35 s on one H200.", "r²SCAN relaxation of the defect in the perfect supercell, with a search for lower electronic states, in our DFT code, 3 runs (576 atoms): 41 to 90 s each on one H100.", "HSE06 single point of the defect in the perfect supercell, with a search for lower electronic states, in our DFT code, 2 runs (576 atoms): 91 to 128 s each on one H100.", "HSE06 single point of the host alone in the perfect supercell, with a search for lower electronic states, in our DFT code (576 atoms): 79 s on one H200.", "dielectric-dependent r²SCAN hybrid single point of the defect in the perfect supercell, with a search for lower electronic states, in our DFT code (576 atoms): 121 s on one H100.", "dielectric-dependent r²SCAN hybrid single point of the host alone in the perfect supercell, with a search for lower electronic states, in our DFT code (576 atoms): 112 s on one H200."]}